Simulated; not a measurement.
{"formula": "NaCr2PaO8", "space_group": "I-4m2", "property": "refractive index and optical absorption", "method": {"name": "r²SCAN by independent particles, moved to HSE06's gap, without excitons, local fields, phonons or spin–orbit coupling", "program": "dft", "known_error": "We have no test on magnets, and in our tests on 54 other crystals with direct gaps over 1.2 eV, it missed the refractive index measured below the gap by 3% on average."}, "notes": ["The onsets share the error of HSE06's gap. In our tests on 44 magnetic insulators of 3d metals, HSE06 missed the measured gap, mostly an edge of absorption, by 0.7 eV on average, and was usually too wide.", "The remaining notes are on the crystal's structure and ground state.", "Few compounds of Pa have been made, so a missing competing phase is likelier than usual.", "r²SCAN can choose the wrong magnetic order, or give one to a crystal that really has none."], "caution": "Some of these results are doubtful; see the notes after them.", "structure": {"cell": {"a": 7.011, "c": 6.388}, "sites": [["Na", "2a", 0, 0, 0], ["Cr", "2b", 0, 0, 0.5], ["Cr", "2c", 0, 0.5, 0.25], ["Pa", "2d", 0, 0.5, 0.75], ["O", "8i", 0.2033, 0, 0.3394], ["O", "8i", 0.3192, 0, 0.9124]], "relaxed_in": "r²SCAN", "starting_structure": "a calculated one from the Alexandria database"}, "values": {"refractive_index_at_long_wavelengths": 2.22, "electronic_permittivity": 4.93, "refractive_index_at_589_nm": 2.39, "birefringence_at_long_wavelengths": 0.041, "birefringence_at_589_nm": 0.002, "abbe_number": null, "onset_of_direct_absorption_at_1_per_μm_eV": 2.53, "onset_above_band_gap_eV": 0.11, "onset_of_direct_absorption_at_10_per_μm_eV": 2.61, "direct_absorption_at_589_nm_per_μm": 0, "efficiency_of_an_ideal_solar_cell_0.5_μm_thick_by_direct_absorption_percent": 10.0}, "ground_state": {"method": "r²SCAN", "program": "dft", "energy_above_hull_meV_per_atom": 76, "magnetic_order": "antiferromagnetic"}, "notes_on_the_results": {"notes": ["Every transition is moved up by 1.62 eV, which makes the least direct gap 2.42 eV, as in HSE06. That is also its band gap.", "The transition across r²SCAN's least direct gap is forbidden or nearly so: its Kane energy 2|p|²/m is under 0.01 eV. No transition at that point up to 3.0 eV higher has a mean Kane energy of 1 eV.", "The polarisations' onsets lie close together: their spread, from where one reaches 1 per μm to where all do, is 0.05 eV.", "Up to 9 eV, the mean ε₂, smoothed by 0.1 eV, has peaks of 2.7 at 2.7 eV, 3.1 at 3.5 eV, 5.9 at 5.7 eV and 6.3 at 7.6 eV.", "The mean index rises by 0.4698 from 656 to 486 nm, for an Abbe number of 3.0, which doesn't count, since the crystal absorbs at or near those wavelengths.", "Sunlight (AM1.5G) offers 7.3 mA/cm² above the band gap of 2.42 eV, of which a film 500 nm thick on a mirror, with no reflection at its front, absorbs 5.2. With only the radiative loss of a perfect absorber with that gap, a film's efficiency would be 10.0%. That is as uncertain as the absorption near the edge.", "The shift exceeds the gap that it corrects, so the strength of the absorption near the edge is uncertain. Where that absorption is strong, the index is uncertain too, even at long wavelengths. In a magnet one shift for all transitions is crude, and those within an ion's own shell, which colour many such crystals, are missing. If p, d or f levels of Pa form a band edge, spin–orbit coupling mixes them, which can brighten a weak or forbidden transition, though not one that parity forbids. r²SCAN misplaces the f levels of Pa, so the transitions from or to them are unreliable.", "The remaining notes are on the crystal's structure and ground state.", "Without a U, the gap in r²SCAN of a compound with moments on an open d shell can be several times too narrow."]}, "run_times": {"this_property": ["HSE06 single point with band energies (24 atoms, 36 k-points, bands at 7 k-points, spin-polarised): 6.3 min on 16 vCPUs (Intel Xeon).", "r²SCAN single point with independent-particle optics, 2 runs (24 atoms, 128 k-points, spin-polarised): 38 s (1 k-point for the optics, 75 empty bands) and 13 min (113 empty bands, k·p interpolation between the k-points) on 16 vCPUs (Intel Xeon).", "Together these used 5.2 vCPU-hours."]}}